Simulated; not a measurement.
{"formula": "CsRb2CdCl5", "space_group": "I4/mcm", "property": "relaxed structure and formation energy", "method": {"name": "r²SCAN+rVV10", "program": "dft"}, "notes": ["A learned potential took the relaxation's first steps, and DFT finished it. No distortion of lower symmetry was looked for, except any that an order of spins or orbitals brings, so the crystal may be unstable against one.", "The hull is built from a list of measured and predicted phases of these elements, in the same method. Most of those were relaxed by a learned potential and then loosely by DFT, which in a few left the potential's cell as it was.", "A label such as Cl1 counts that element's sites, in the structure's order.", "The formation energy is relative to bcc Cs, bcc Rb, hcp Cd and Cl₂ molecules.", "Our list of phases has no other structure of this formula, so none was compared.", "The gap of a halide in r²SCAN+rVV10 is typically 25 to 35% too narrow, by our tests."], "structure": {"cell": {"a": 8.742, "c": 14.898}, "sites": [["Cs", "4a", 0, 0, 0.25], ["Rb", "8h", 0.1569, 0.6569, 0], ["Cd", "4b", 0, 0.5, 0.25], ["Cl", "4c", 0, 0, 0], ["Cl", "16l", 0.1534, 0.6534, 0.3546]], "relaxed_in": "r²SCAN+rVV10", "before_relaxation": {"source": "a calculated one from the Alexandria database", "space_group": "I4/mcm", "cell": {"a": 9.105, "c": 15.295}, "sites": [["Cs", "4a", 0, 0, 0.25], ["Rb", "8h", 0.1654, 0.6654, 0], ["Cd", "4b", 0, 0.5, 0.25], ["Cl", "4c", 0, 0, 0], ["Cl", "16l", 0.1483, 0.6483, 0.3539]]}}, "values": {"formation_energy_eV_per_atom": -2.032, "energy_above_hull_meV_per_atom": 28, "cohesive_energy_eV_per_atom": 3.18, "band_gap_eV": 3.99, "gap_is_direct": false, "least_direct_gap_eV": 4.03, "density_g_per_cm3": 3.46, "volume_Å3_per_atom": 31.63, "magnetic_order": "none", "dimensions_of_bonding": 3, "is_polar": false, "nearest_neighbours_Å": {"Cd–Cl": 2.45, "Rb–Cl": 3.19, "Cs–Cl": 3.66}, "neighbours": {"Cs": "10 Cl (8 at 3.66 and 2 at 3.72 Å)", "Rb": "8 Cl (2 at 3.19, 2 at 3.30 and 4 at 3.47 Å)", "Cd": "4 Cl at 2.45 Å [CdCl₄ tetrahedron, angles 101 to 114°]", "Cl1": "4 Rb at 3.30 Å and 2 Cs at 3.72 Å", "Cl2": "1 Cd at 2.45 Å, 3 Rb (1 at 3.19 and 2 at 3.47 Å) and 2 Cs at 3.66 Å"}, "shortest_distances_of_other_pairs_Å": {"Rb–Rb": 3.88}, "lowest_mixture_of_other_formulas": [{"formula": "Rb4CdCl6", "space_group": "R-3c", "share_of_atoms": 0.611, "formation_energy_eV_per_atom": -2.092, "structure_is_from": "the Materials Project"}, {"formula": "Cs2CdCl4", "space_group": "I4/mmm", "share_of_atoms": 0.389, "formation_energy_eV_per_atom": -2.007}], "energy_above_that_mixture_meV_per_atom": 28}, "notes_on_the_results": {"notes": ["No moments survive from a start with parallel spins.", "The band gap is indirect, from the zone-boundary point k = (0, 0, 1) to Γ. The least direct gap lies at Γ. Here k is in the reciprocal axes of the conventional cell."], "on_the_method": {"known_error": "On compounds with a large volume per atom in our tests, it missed measured formation enthalpies by 0.06 eV per atom and volumes by 1.7% on average. Its competing phases and elements may have used any of our builds. Put on one zero, their energies agreed within 0.13 meV per atom in nine of ten, but about one magnetic run in fifty ended in another state."}}, "run_times": {"relaxation_and_ground_state": ["The learned potential PET-MAD, first guess at the structure, which DFT may not use (18 atoms): 14 s on 4 vCPUs (AMD EPYC).", "r²SCAN+rVV10 single point, 2 runs (18 atoms): 30 s (75 k-points) and 33 s (16 k-points, spin-polarised) on 4 vCPUs (Intel Xeon).", "r²SCAN+rVV10 relaxation (18 atoms, 16 k-points, 5 steps): 12 s on 16 vCPUs (Intel Xeon).", "r²SCAN+rVV10 single point with band energies, 2 runs (18 atoms, 16 k-points): 8 s (bands at 13 k-points) and 13 s (bands at 37 k-points) on 16 vCPUs (Intel Xeon).", "Together these used 14 vCPU-minutes."]}}